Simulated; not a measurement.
{"formula": "Cs5H4Br", "space_group": "C2/m", "property": "refractive index and optical absorption", "method": {"name": "r²SCAN+rVV10 by independent particles, moved to HSE06's gap, without excitons, local fields, phonons or spin–orbit coupling", "program": "dft", "known_error": "In our tests on 54 crystals with direct gaps over 1.2 eV, it missed the refractive index measured below the gap by 3% on average, while Abbe numbers were about a quarter too high, and absorption near the edge was often only half the measured."}, "notes": ["The onsets share the error of HSE06's gap. In our tests on 150 semiconductors to which it gave 1 to 4 eV, HSE06 missed the measured gap by 0.3 eV on average, and was up to about 1 eV too narrow in ionic ones.", "Coordinates of k are in the reciprocal axes of the conventional cell.", "The remaining notes are on the crystal's structure and ground state.", "The gap in r²SCAN+rVV10 is typically 20 to 30% too narrow, by our tests."], "structure": {"cell": {"a": 15.195, "b": 4.596, "c": 11.331, "beta": 119.22}, "sites": [["Cs", "2a", 0, 0, 0], ["Cs", "4i", 0.2076, 0, 0.822], ["Cs", "4i", 0.3844, 0, 0.6173], ["H", "4i", 0.2039, 0, 0.2872], ["H", "4i", 0.4072, 0, 0.1013], ["Br", "2c", 0, 0, 0.5]], "relaxed_in": "r²SCAN+rVV10", "starting_structure": "a calculated one from the Alexandria database"}, "values": {"refractive_index_at_long_wavelengths": 1.68, "electronic_permittivity": 2.82, "refractive_index_at_589_nm": 1.72, "birefringence_at_long_wavelengths": 0.005, "birefringence_at_589_nm": 0.006, "abbe_number": 19, "onset_of_direct_absorption_at_1_per_μm_eV": 3.87, "onset_above_band_gap_eV": 0.01, "onset_of_direct_absorption_at_10_per_μm_eV": 3.99, "direct_absorption_at_589_nm_per_μm": 0, "efficiency_of_an_ideal_solar_cell_0.5_μm_thick_by_direct_absorption_percent": 0.1}, "ground_state": {"method": "r²SCAN+rVV10", "program": "dft", "energy_above_hull_meV_per_atom": 31, "magnetic_order": "none"}, "notes_on_the_results": {"notes": ["Every transition is moved up by 0.67 eV, which makes the least direct gap 3.87 eV, as in HSE06. That is also its band gap, to within 0.02 eV.", "The transition across r²SCAN+rVV10's least direct gap, at the zone-boundary point k = (0.5, 0.5, −0.5), is weak: its Kane energy 2|p|²/m is 0.95 eV, as a mean over polarisations. The first transition at that point whose mean Kane energy is 1 eV or more lies 2.55 eV higher.", "The polarisations' onsets lie close together: their spread, from where one reaches 1 per μm to where all do, is 0.02 eV.", "Up to 11 eV, the mean ε₂, smoothed by 0.1 eV, has peaks of 1.6 at 4.8 eV, 3.0 at 6.9 eV and 1.6 at 9.4 eV."]}, "run_times": {"this_property": ["HSE06 single point with band energies (10 atoms, 24 k-points, bands at 6 k-points): 10 s on 16 vCPUs (AMD EPYC).", "r²SCAN+rVV10 single point with independent-particle optics (10 atoms, 54 k-points, 88 bands, k·p interpolation between the k-points): 21 s on 4 vCPUs (AMD EPYC).", "r²SCAN+rVV10 single point with independent-particle optics (10 atoms, 54 k-points, 1 k-point for the optics, 25 empty bands): 17 s on 4 vCPUs (AMD EPYC).", "Together these used 5.2 vCPU-minutes."]}}